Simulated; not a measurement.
{"material": "amorphous SiO₂/largely crystalline HfO₂ with an oxide layer of 75% Ti and 25% C", "family": "dipole layers between amorphous silica and largely crystalline hafnia", "design": {"dopant": "Ti", "codopant": "C", "share": 25}, "added_cations_1e14_per_cm2": {"C": 1.81, "Ti": 5.44}, "method": "Learned potentials made this structure. NEP89 quenched the two films, and PET-MAD relaxed them, and then, with every mass set to 25 u, melted the middle of the stack at 5000 K, held it at 3200 K for 4.5 ps, cooled it to 1400 K in 9 ps and then to 100 K, and relaxed it. r²SCAN at 500 eV (PAW, Γ point, dipole correction) then relaxed it for up to 12 steps, towards 0.12 eV/Å. Atoms tagged 0 stayed where the potentials put them, and those tagged 2 moved as one body. The undoped stacks' and crystalline oxides' values were calculated beforehand in the DFT code, with the same PAW files. A threshold shift is the vacuum step of a blank, which is the same stack with a layer of HfO₂, less this stack's. In trials with C alone, no chain of bonds joined the silica to the hafnia in 12 of 16 cells. The shift of such a cell is that of two separate faces with the oxide between them, and not of a bonded gate stack. About half of the carbon was free CO₂.", "check_against_measurements": "This method missed its check: for six elements, differences between mean shifts were 0.32 V off, where 0.25 was allowed and predicting no change gives 0.44. That supports a large change's direction, and not its size. The other quantities are unchecked. No measured shift was compared for C. Measured with Ti alone, in other stacks: about +0.25 V for 1 nm of its oxide (Maeng et al., Applied Physics Letters 96, 082905, 2010).", "limits": "There is no silicon channel, gate metal or fixed charge, and the layer was put at the interface by hand. The potentials have no explicit long-range electrostatics. PET-MAD's energies favour large dipoles more than r²SCAN's do, so it probably exaggerates differences between layers. The slab's free faces can set its gap. The melt's height is fixed by an assumed volume for each oxide, which the added thickness mostly repeats.", "note": "This is one small glass. Its step scatters from glass to glass by 0.6 to 1.2 V, depending on the layer, so only the mean of many is a prediction. A state's shares are as the DFT code divides it among the atoms, and another division would give other shares.", "zero_of_the_shifts": "The blank only adds HfO₂ to HfO₂, which should shift nothing, yet its vacuum step lies 0.26 ± 0.05 V from that of the stack with no layer, for an unknown cause. So the zero of these shifts is unsure by about that much, and those from the blank were mostly more negative than the measured ones. This layer's mean shift is negative from the blank and positive from the stack with no layer, so the calculation doesn't show which way it moves a threshold.", "threshold_shift_of_all_cells_V": {"mean": -0.143, "standard_error": 0.059, "cells": 124, "mean_from_the_stack_with_no_layer": 0.131}, "r2SCAN": {"vacuum_step_hafnia_less_silica_eV": -2.236, "slab_gap_eV": 3.158, "highest_filled_state_shares": {"O": 0.96, "Si": 0.03, "Hf": 0.01, "Ti": 0.0, "C": 0.0}, "lowest_empty_state_shares": {"O": 0.21, "Si": 0.0, "Hf": 0.03, "Ti": 0.76, "C": 0.0}, "threshold_shift_V": 0.618, "largest_force_left_eV_per_angstrom": 0.109, "dopants": {"C": {"effective_coordination_number": 2.93, "oxygen_bond_angstrom": 1.279, "share_of_its_oxygens_on_Si": 0.0, "share_of_its_oxygens_on_Hf": 0.67}, "Ti": {"effective_coordination_number": 4.44, "oxygen_bond_angstrom": 1.871, "share_of_its_oxygens_on_Si": 0.23, "share_of_its_oxygens_on_Hf": 0.45}}, "Si_O_Si_bridges": 44, "oxygens_on_one_Si": 8, "O_O_bonds": 0}, "structure_from_the_learned_potentials": {"cell_angstrom": [10.5, 10.5, 30.0], "elements": "O O O O O O Si Si O Si Si O Si Si O O O Si O O O O O Si O Si O O O O O O Si O O Si Si Si O Si O O O O Si O O O Si O O Si Si Si O Si O O O Si O Si O O O Si O O O Si O O O Hf O Hf O O Hf O O O O O Hf Hf O O O O O O Hf O Hf O O O O Hf O O O O O O Hf Hf Hf Hf O O Hf O O O Hf Hf O O O Hf O O O Hf Hf Hf O Hf O O O Hf Hf O O Hf O O O O O Hf Ti O O C O O O O O Ti O O O O Ti O O Ti O O Ti Ti C O", "tags": "010010110101110000001111100001100101110110010101000011100010001111111111211221122212122212112112111122211112121122222122212122222121121112112111111111111111111111111111", "positions_angstrom": [[6.141, 8.973, 7.722], [0.251, 3.64, 12.511], [9.391, 1.949, 9.482], [10.166, 5.298, 6.676], [0.753, 7.637, 10.216], [6.963, 2.756, 8.834], [8.36, 3.195, 9.585], [1.966, 9.34, 12.789], [1.742, 6.793, 5.904], [4.382, 8.597, 10.857], [8.683, 5.002, 7.282], [8.997, 0.356, 11.58], [9.13, 3.553, 12.551], [8.915, 9.852, 15.737], [5.403, 3.307, 6.877], [3.148, 7.397, 8.081], [1.824, 9.548, 8.405], [3.17, 6.574, 6.676], [3.683, 3.306, 8.854], [4.172, 9.455, 9.471], [5.673, 9.111, 11.694], [8.789, 2.227, 13.429], [8.949, 7.274, 11.706], [3.489, 3.482, 10.474], [4.605, 7.024, 10.59], [0.199, 6.823, 6.426], [8.494, 9.266, 6.998], [4.538, 7.1, 5.948], [6.724, 8.22, 5.427], [3.443, 2.002, 11.109], [2.537, 4.981, 13.515], [7.877, 6.436, 7.061], [0.592, 8.653, 8.992], [2.161, 4.308, 10.918], [10.077, 9.801, 9.475], [9.044, 0.414, 9.965], [0.062, 7.462, 11.665], [5.687, 9.918, 13.114], [7.638, 0.006, 9.236], [7.826, 6.215, 12.231], [4.537, 0.501, 12.982], [3.407, 5.007, 6.928], [8.854, 4.558, 8.855], [0.704, 6.142, 12.259], [5.357, 8.448, 6.365], [8.529, 4.981, 13.038], [4.016, 9.436, 6.707], [3.257, 2.545, 13.682], [8.147, 7.855, 6.216], [7.968, 3.675, 6.597], [6.979, 1.038, 6.889], [7.304, 10.127, 7.71], [3.273, 1.392, 12.604], [5.424, 5.661, 10.358], [7.075, 0.194, 13.322], [4.506, 4.257, 7.843], [0.11, 7.644, 7.828], [5.345, 5.358, 8.757], [5.387, 8.978, 14.402], [3.329, 9.028, 8.155], [9.567, 7.525, 5.448], [6.842, 2.643, 7.224], [8.285, 3.388, 11.168], [9.433, 10.28, 14.254], [3.026, 8.741, 11.717], [8.606, 0.636, 13.126], [4.74, 4.365, 11.055], [2.402, 8.863, 14.259], [6.927, 5.82, 10.933], [1.464, 4.739, 12.33], [0.484, 8.772, 12.5], [1.944, 0.455, 12.65], [10.244, 3.576, 24.572], [3.311, 9.178, 18.898], [6.695, 5.256, 20.93], [10.242, 10.267, 23.046], [4.992, 9.148, 22.759], [5.458, 3.725, 15.159], [4.982, 6.681, 20.448], [4.992, 6.426, 22.56], [4.993, 3.897, 22.75], [6.74, 3.577, 24.569], [4.585, 2.832, 19.469], [8.492, 9.152, 22.753], [5.083, 1.231, 20.467], [6.742, 5.015, 23.04], [10.245, 6.383, 24.511], [10.24, 1.133, 24.523], [2.295, 2.146, 16.001], [1.491, 9.147, 22.754], [10.118, 7.798, 20.371], [3.17, 5.34, 20.79], [1.491, 7.674, 24.143], [3.222, 0.317, 20.829], [3.32, 3.952, 14.999], [8.493, 3.902, 22.757], [6.801, 2.47, 20.676], [2.94, 4.491, 17.016], [5.082, 5.316, 18.99], [1.369, 1.272, 20.444], [5.0, 1.176, 22.562], [8.492, 6.429, 22.557], [3.239, 8.823, 24.573], [6.8, 7.775, 20.761], [3.241, 7.894, 20.588], [1.029, 3.841, 15.433], [3.292, 4.265, 18.948], [1.492, 2.428, 24.148], [6.716, 9.124, 19.292], [4.992, 7.676, 24.146], [8.477, 10.221, 19.016], [4.491, 6.614, 15.164], [10.244, 5.013, 23.04], [3.243, 6.38, 24.515], [1.497, 6.424, 22.557], [10.24, 8.824, 24.57], [3.242, 10.261, 23.045], [6.657, 3.923, 19.272], [6.742, 6.383, 24.514], [6.743, 8.825, 24.572], [8.493, 1.182, 22.562], [10.368, 9.258, 18.895], [1.494, 3.895, 22.753], [9.875, 9.08, 16.856], [3.244, 3.574, 24.57], [3.243, 5.013, 23.04], [8.491, 7.679, 24.142], [4.994, 2.429, 24.144], [3.245, 1.132, 24.514], [8.447, 1.25, 20.359], [1.488, 1.175, 22.565], [6.843, 6.868, 13.334], [5.074, 7.989, 18.869], [6.742, 10.267, 23.047], [8.474, 6.512, 20.429], [1.299, 5.401, 18.811], [6.751, 10.451, 20.917], [8.493, 2.429, 24.149], [10.227, 3.65, 17.673], [10.051, 2.513, 20.451], [6.747, 1.134, 24.522], [10.321, 5.317, 20.921], [7.561, 3.379, 15.86], [1.475, 6.769, 20.397], [6.162, 7.352, 14.902], [7.036, 6.362, 16.264], [8.083, 2.355, 18.524], [1.13, 2.556, 15.85], [5.905, 3.584, 17.314], [1.529, 8.043, 18.783], [10.247, 0.006, 20.847], [0.077, 1.863, 15.999], [1.457, 0.061, 18.847], [0.991, 5.284, 16.822], [8.14, 7.65, 18.589], [3.388, 8.864, 16.962], [7.821, 8.616, 15.596], [9.85, 6.091, 16.663], [8.486, 7.231, 16.801], [5.106, 10.467, 18.923], [8.312, 0.706, 16.402], [10.402, 4.024, 19.416], [1.805, 6.632, 16.007], [8.513, 4.886, 19.204], [3.116, 7.831, 15.536], [8.839, 2.396, 16.849], [6.287, 3.576, 16.109], [1.792, 3.017, 19.597]]}, "structure_after_r2SCAN": {"cell_angstrom": [10.5, 10.5, 30.0], "elements": "O O O O O O Si Si O Si Si O Si Si O O O Si O O O O O Si O Si O O O O O O Si O O Si Si Si O Si O O O O Si O O O Si O O Si Si Si O Si O O O Si O Si O O O Si O O O Si O O O Hf O Hf O O Hf O O O O O Hf Hf O O O O O O Hf O Hf O O O O Hf O O O O O O Hf Hf Hf Hf O O Hf O O O Hf Hf O O O Hf O O O Hf Hf Hf O Hf O O O Hf Hf O O Hf O O O O O Hf Ti O O C O O O O O Ti O O O O Ti O O Ti O O Ti Ti C O", "tags": "010010110101110000001111100001100101110110010101000011100010001111111111211221122212122212112112111122211112121122222122212122222121121112112111111111111111111111111111", "positions_angstrom": [[6.141, 8.973, 7.722], [0.174, 3.682, 12.459], [9.391, 1.949, 9.482], [10.166, 5.298, 6.676], [0.71, 7.638, 10.222], [6.963, 2.756, 8.834], [8.356, 3.195, 9.574], [1.87, 9.412, 12.734], [1.742, 6.793, 5.904], [4.327, 8.625, 10.866], [8.683, 5.002, 7.282], [8.953, 0.397, 11.586], [9.053, 3.622, 12.527], [8.672, 10.055, 15.749], [5.403, 3.307, 6.877], [3.148, 7.397, 8.081], [1.824, 9.548, 8.405], [3.17, 6.574, 6.676], [3.683, 3.306, 8.854], [4.172, 9.455, 9.471], [5.58, 9.2, 11.716], [8.704, 2.316, 13.426], [8.845, 7.362, 11.709], [3.432, 3.542, 10.458], [4.555, 7.052, 10.614], [0.199, 6.823, 6.426], [8.494, 9.266, 6.998], [4.538, 7.1, 5.948], [6.724, 8.22, 5.427], [3.348, 2.08, 11.111], [2.398, 5.079, 13.505], [7.877, 6.436, 7.061], [0.592, 8.653, 8.992], [2.109, 4.395, 10.891], [10.077, 9.801, 9.475], [9.041, 0.417, 9.966], [-0.039, 7.512, 11.645], [5.584, 10.056, 13.098], [7.638, 0.006, 9.236], [7.735, 6.292, 12.242], [4.422, 0.629, 12.996], [3.407, 5.007, 6.928], [8.854, 4.558, 8.855], [0.565, 6.184, 12.253], [5.357, 8.448, 6.365], [8.454, 5.05, 13.02], [4.016, 9.436, 6.707], [3.03, 2.612, 13.693], [8.147, 7.855, 6.216], [7.968, 3.675, 6.597], [6.979, 1.038, 6.889], [7.304, 10.127, 7.71], [3.137, 1.477, 12.593], [5.376, 5.694, 10.354], [6.969, 0.334, 13.284], [4.506, 4.257, 7.843], [0.11, 7.644, 7.828], [5.345, 5.358, 8.757], [5.272, 9.134, 14.393], [3.329, 9.028, 8.155], [9.567, 7.525, 5.448], [6.842, 2.643, 7.224], [8.229, 3.419, 11.147], [9.296, 10.391, 14.286], [2.953, 8.786, 11.704], [8.516, 0.729, 13.107], [4.682, 4.407, 11.055], [2.296, 9.004, 14.226], [6.867, 5.867, 10.943], [1.362, 4.804, 12.282], [0.394, 8.823, 12.471], [1.827, 0.519, 12.57], [9.855, 3.87, 24.569], [2.947, 9.43, 18.881], [6.322, 5.523, 20.92], [9.854, 10.56, 23.044], [4.604, 9.442, 22.756], [5.186, 3.92, 15.113], [4.613, 6.943, 20.444], [4.603, 6.72, 22.557], [4.604, 4.19, 22.747], [6.352, 3.871, 24.566], [4.217, 3.077, 19.428], [8.104, 9.445, 22.751], [4.698, 1.495, 20.455], [6.354, 5.309, 23.037], [9.856, 6.676, 24.509], [9.852, 1.427, 24.52], [1.96, 2.337, 15.964], [1.103, 9.44, 22.752], [9.753, 8.052, 20.404], [2.797, 5.605, 20.797], [1.103, 7.968, 24.141], [2.842, 0.598, 20.85], [3.058, 4.028, 14.997], [8.105, 4.195, 22.755], [6.424, 2.74, 20.652], [2.602, 4.648, 17.011], [4.708, 5.577, 18.985], [0.995, 1.543, 20.444], [4.612, 1.469, 22.56], [8.104, 6.722, 22.554], [2.851, 9.116, 24.571], [6.433, 8.045, 20.772], [2.874, 8.158, 20.583], [0.694, 4.044, 15.401], [2.935, 4.518, 18.948], [1.104, 2.721, 24.145], [6.344, 9.382, 19.302], [4.603, 7.969, 24.144], [8.102, 10.48, 19.022], [4.289, 6.811, 15.202], [9.856, 5.307, 23.038], [2.854, 6.674, 24.513], [1.108, 6.717, 22.555], [9.852, 9.117, 24.568], [2.854, 10.554, 23.043], [6.3, 4.186, 19.25], [6.353, 6.677, 24.512], [6.354, 9.118, 24.569], [8.105, 1.475, 22.56], [10.009, 9.522, 18.95], [1.106, 4.188, 22.751], [9.584, 9.337, 16.924], [2.855, 3.868, 24.568], [2.855, 5.306, 23.038], [8.103, 7.972, 24.139], [4.605, 2.723, 24.142], [2.856, 1.426, 24.512], [8.064, 1.522, 20.34], [1.1, 1.468, 22.562], [6.737, 6.934, 13.349], [4.716, 8.244, 18.881], [6.354, 10.56, 23.044], [8.105, 6.771, 20.419], [0.957, 5.658, 18.779], [6.366, 10.725, 20.913], [8.104, 2.722, 24.146], [9.883, 3.87, 17.662], [9.676, 2.768, 20.425], [6.358, 1.428, 24.52], [9.951, 5.571, 20.91], [7.271, 3.617, 15.848], [1.111, 7.024, 20.388], [5.968, 7.493, 14.866], [6.783, 6.562, 16.303], [7.723, 2.598, 18.5], [0.798, 2.768, 15.824], [5.593, 3.88, 17.279], [1.159, 8.307, 18.798], [9.87, 0.277, 20.85], [-0.25, 2.078, 16.006], [1.088, 0.335, 18.858], [0.705, 5.49, 16.769], [7.798, 7.913, 18.617], [3.086, 9.073, 16.968], [7.601, 8.801, 15.591], [9.592, 6.36, 16.7], [8.204, 7.461, 16.845], [4.728, 10.724, 18.932], [8.012, 0.918, 16.353], [10.063, 4.277, 19.398], [1.553, 6.811, 15.954], [8.146, 5.148, 19.19], [2.9, 7.988, 15.557], [8.514, 2.614, 16.833], [5.996, 3.817, 16.082], [1.422, 3.298, 19.636]]}, "run_times": ["melt and quench of 2 cells with the learned potential PET-MAD, 64 runs (168 atoms): 2,254 to 6,858 s each on 4 vCPUs (AMD EPYC, Intel Xeon).", "r²SCAN relaxation, 124 runs (168 atoms): 97 to 1,110 s each on 16 vCPUs (AMD EPYC, Intel Xeon).", "HSE06 single point, 4 runs (168 atoms): 434 to 783 s each on 16 vCPUs (AMD EPYC, Intel Xeon)."]}